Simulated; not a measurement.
{"formula": "Rb2Na2SI2", "space_group": "I4/mmm", "property": "relaxed structure and formation energy", "method": {"name": "r²SCAN+rVV10", "program": "dft"}, "notes": ["A learned potential took the relaxation's first steps, and DFT finished it. No distortion of lower symmetry was looked for, except any that an order of spins or orbitals brings, so the crystal may be unstable against one.", "The values with spin–orbit coupling rest on a further run, with no atom moved. All the others leave it out.", "The hull is built from a list of measured and predicted phases of these elements, in the same method. Most of those were relaxed by a learned potential and then loosely by DFT, which in a few left the potential's cell as it was.", "The formation energy is relative to bcc Rb, bcc Na, orthorhombic S₈ and solid I₂.", "Our list of phases has no other structure of this formula, so none was compared.", "The gap in r²SCAN+rVV10 is typically 20 to 30% too narrow, by our tests."], "values": {"formation_energy_eV_per_atom": -1.446, "energy_above_hull_meV_per_atom": 76, "cohesive_energy_eV_per_atom": 2.86, "band_gap_eV": 2.72, "gap_is_direct": false, "least_direct_gap_eV": 2.75, "density_g_per_cm3": 3.18, "volume_Å3_per_atom": 37.46, "magnetic_order": "none", "formation_energy_with_spin_orbit_eV_per_atom": -1.438, "band_gap_with_spin_orbit_eV": 2.71, "least_direct_gap_with_spin_orbit_eV": 2.72, "dimensions_of_bonding": 3, "is_polar": false, "nearest_neighbours_Å": {"Na–S": 2.63, "Rb–S": 3.16, "Rb–I": 3.7}, "neighbours": {"Rb": "1 S at 3.16 Å and 5 I (1 at 3.70 and 4 at 3.76 Å) [RbSI₅ octahedron, angles 82 to 98°]", "Na": "2 S at 2.63 Å (180° apart), 4 I at 3.72 Å and 4 Na at 3.72 Å [NaS₂I₄ octahedron, uneven bonds]", "S": "4 Na at 2.63 Å and 2 Rb at 3.16 Å", "I": "5 Rb (1 at 3.70 and 4 at 3.76 Å) and 4 Na at 3.72 Å"}, "lowest_mixture_of_other_formulas": [{"formula": "RbI", "space_group": "Fm-3m", "share_of_atoms": 0.571, "formation_energy_eV_per_atom": -1.71, "structure_is_from": "the Materials Project"}, {"formula": "Na2S", "space_group": "Fm-3m", "share_of_atoms": 0.429, "formation_energy_eV_per_atom": -1.271, "structure_is_from": "the Materials Project"}], "energy_above_that_mixture_meV_per_atom": 76}, "structure": {"cell": {"a": 5.257, "c": 18.979}, "sites": [["Rb", "4e", 0, 0, 0.1665], ["Na", "4c", 0, 0.5, 0], ["S", "2a", 0, 0, 0], ["I", "4e", 0, 0, 0.3615]], "relaxed_in": "r²SCAN+rVV10", "before_relaxation": {"source": "a calculated one from the Alexandria database", "space_group": "I4/mmm", "cell": {"a": 5.348, "c": 19.561}, "sites": [["Rb", "4e", 0, 0, 0.1641], ["Na", "4c", 0, 0.5, 0], ["S", "2a", 0, 0, 0], ["I", "4e", 0, 0, 0.3581]]}}, "notes_on_the_results": {"notes": ["Through its 2 S and 4 I, Na shares faces with 4 Na, edges with 2 Na, and corners with 2 Na (Na–S–Na 180°). That count leaves out Rb.", "No moments survive from a start with parallel spins.", "The band gap is indirect, from a point near k = (0.26, 0, 0) to Γ. The least direct gap lies at Γ. Here k is in the reciprocal axes of the conventional cell."], "on_the_method": {"known_error": "On compounds with a large volume per atom in our tests, it missed measured formation enthalpies by 0.06 eV per atom and volumes by 1.7% on average. Its competing phases and elements may have used any of our builds. Put on one zero, their energies agreed within 0.13 meV per atom in nine of ten, but about one magnetic run in fifty ended in another state."}}, "run_times": {"relaxation_and_ground_state": ["The learned potential PET-MAD, first guess at the structure, which DFT may not use (7 atoms): 13 s on 4 vCPUs (Intel Xeon).", "r²SCAN+rVV10 single point, 2 runs (7 atoms): 6 s (32 k-points) and 8 s (36 k-points, spin-polarised) on 4 vCPUs (Intel Xeon).", "r²SCAN+rVV10 relaxation (7 atoms, 36 k-points, 6 steps): 12 s on 4 vCPUs (Intel Xeon).", "r²SCAN+rVV10 relaxation (7 atoms, 147 k-points, 2 steps): 4 s on 16 vCPUs (AMD EPYC).", "r²SCAN+rVV10 single point with band energies, 2 runs (7 atoms, 36 k-points): 9 s (bands at 10 k-points) and 11 s (bands at 50 k-points) on 4 vCPUs (Intel Xeon).", "r²SCAN+rVV10+SOC single point with band energies (7 atoms, 32 k-points, bands at 11 k-points): 8 s on 16 vCPUs (Intel Xeon).", "Together these used 7.1 vCPU-minutes."]}}